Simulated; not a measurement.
{"formula": "LaAuSn", "space_group": "P6_3mc", "property": "electric field gradients and quadrupole couplings", "method": {"name": "r²SCAN", "program": "dft", "known_error": "These runs use's own PAW data, which differ from the ground state's."}, "notes": ["The gradients are for atoms at rest. Vzz is the tensor's principal value of largest size. A coupling is the size of eQVzz/h, for the isotope's tabulated quadrupole moment Q (Stone, IAEA, INDC(NDS)-0833, 2021).", "Spin–orbit coupling is left out, which can move the gradients at and beside Au and Sn. In our tests it moved some heavy elements' by next to nothing, and Bi's in Bi₂Se₃ by over half."], "caution": "Some of these results are doubtful; see the notes after them.", "values": {"sites": {"La": {"Vzz_1e21_V_per_m2": 0.85, "asymmetry": 0.0, "isotope": "139La", "quadrupole_coupling_size_MHz": 4.24, "highest_NQR_line_MHz": 0.908}, "Au": {"Vzz_1e21_V_per_m2": 20.9, "asymmetry": 0.0, "Vzz_axis": "along c", "isotope": "197Au", "quadrupole_coupling_size_MHz": 276, "highest_NQR_line_MHz": 138}, "Sn": {"Vzz_1e21_V_per_m2": 2.76, "asymmetry": 0.0}}}, "structure": {"cell": {"a": 4.759, "c": 8.074}, "sites": [["La", "2a", 0, 0, 0], ["Au", "2b", "1/3", "2/3", 0.2035], ["Sn", "2b", "1/3", "2/3", 0.7753]], "relaxed_in": "r²SCAN", "starting_structure": "a calculated one from the Materials Project"}, "ground_state": {"method": "r²SCAN", "program": "dft", "energy_above_hull_meV_per_atom": 0, "magnetic_order": "none"}, "notes_on_the_results": {"notes": ["By Löwdin's projections in the DFT code, Au's d orbitals hold 9.60 electrons, and dxy + dx²−y² − (dxz + dyz)/2 − dz² is −0.07, with z along the axis of Vzz. These counts move charge from anions to cations, so they compare only between sites with like neighbours, and to about 0.03 electron. A positive imbalance makes Vzz more positive, but uneven p orbitals, which aren't counted, often outweigh it.", "The gradient at Au is less sure than the known error says. Those of linear gold(I) were 11 to 38% too small, and those of square-planar gold(III) up to 1.9 mm/s off, most of all where the measured one is near zero.", "At La and Sn, a coarser mesh of k-points may change the gradient by up to a quarter, or by 0.04 × 10²¹ V/m² where it is small.", "The remaining notes are on the crystal's structure and ground state.", "The ground state's bands, in r²SCAN, touch or overlap only slightly, and that functional can close a real gap."]}, "run_times": {"this_property": ["r²SCAN single point with electric field gradients (6 atoms, 2,890 k-points): 77 s on 4 vCPUs (Intel Xeon).", "r²SCAN single point with electric field gradients on a coarser k-mesh as a check (6 atoms, 1,568 k-points): 38 s on 4 vCPUs (Intel Xeon).", "r²SCAN single point (6 atoms, 726 k-points): 24 s on 4 vCPUs (Intel Xeon).", "Together these used 9.3 vCPU-minutes."]}}